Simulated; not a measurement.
{"material": "amorphous C₆₈H₃₂ at 2.707 g/cm³", "family": "covalent amorphous films", "design": {"base": "C", "second": "H", "second_percent": 32, "third": null, "third_percent": 0, "fourth": null, "fourth_percent": 0, "packing": 99}, "nominal_atomic_percent": {"C": 68.0, "H": 32.0}, "method": "Learned potentials (NEPs) cooled 6 melts of about 131 atoms (starting temperature 4000 K) at 8.8 to 35 K/ps, at the design's density. Of several coolings of each, the amorphous one of lowest energy was annealed by the learned potential PET-MAD. The amorphous ones were 5 from NEP89. r²SCAN+rVV10 then relaxed each glass's atoms at 0 K. Springs hindered gas molecules from forming while it was hot, and where there is Si they also hinder any O from bonding to C or H. The density is an input. So fast a quench leaves far more dangling bonds than a real film has, and the composition may really crystallise or unmix. VASP then calculated the cells in r²SCAN+rVV10 at one k-point, without spin. A cell counts as relaxed if no force is over 0.15 eV/Å. A learned potential proposes how the ions follow a strain or a field, and directions in which it slides are pinned. That can leave one cell's modulus a fifth too high. The moduli are Voigt's averages, an upper bound. Neighbours are counted within 0.4 Å of the sum of their covalent radii but not across four-membered rings, and their means are over the atoms other than hydrogen. The mean bond length averages each kind of bond's median, and leaves out bonds to hydrogen. The formation energy is from the elements' crystals and molecules, whose runs had their own cutoff and k-meshes, with no correction. The electrons' responses are plain r²SCAN's. The spectrum is of independent electrons on a finer mesh, with the empty bands raised by HSE06's shift. The index is at 633 nm, from ε∞ in a finite field, with that spectrum's dispersion. A defect's absorption can pull a cell's index below √ε∞.", "check_against_measurements": {"summary": "Against measurements on deposited films, at their measured densities, this method's mean error, and its root-mean-square error in a change, were: Young's modulus 15% high and 31% (9 cases, and 4 with no value); index 31% high and 76% (10 cases, and 7 with no value); dielectric constant κ 4% low and 23% (13 cases, and 1 with no value). Over amorphous materials of all sorts, they were 1% high and 2% for 50 bond lengths, and 1% high and 13% for 53 coordination numbers. The index did no better than predicting no change. No formation energy or thermal conductivity was compared.", "properties": {"Young's modulus": {"bar": "missed, with an error in a change of 31%, against a bar of 22% and 143% for predicting no change", "least_change_taken_as_resolved": "37%"}, "dielectric constant κ": {"bar": "missed, with an error in a change of 23%, against a bar of 15% and 40% for predicting no change", "least_change_taken_as_resolved": "27%"}, "mean bond length": {"bar": "missed, with an error in a change of 2.7% among films, against a bar of 2% and 22% for predicting no change", "least_change_taken_as_resolved": "4%"}, "mean coordination number": {"bar": "missed, with an error in a change of 13% (15% among films), against a bar of 10% and 69% for predicting no change", "least_change_taken_as_resolved": "17%"}}, "failed": {"refractive index": "an error in a change of 76%, against a bar of 3.5% and 18% for predicting no change"}}, "caution": "Some of these results are doubtful; see the notes after them.", "density_g_per_cm3": {"mean": 2.707, "standard_error": 0.0, "cells": 5}, "youngs_modulus_gpa": {"mean": 513.23, "standard_error": 8.916, "cells": 4}, "mean_coordination": {"mean": 3.762, "standard_error": 0.024, "cells": 5}, "mean_bond_length_angstrom": {"mean": 1.507, "standard_error": 0.004, "cells": 5}, "formation_energy_ev_per_atom": {"mean": 0.326, "standard_error": 0.013, "cells": 5}, "pressure_gpa": {"mean": 26.484, "standard_error": 1.345, "cells": 5}, "reuss_lower_bound_on_youngs_modulus_gpa": 499.938, "neighbours": {"C": {"C": {"number": 3.29, "median_distance_angstrom": 1.507}, "H": {"number": 0.472, "median_distance_angstrom": 1.079}}, "H": {"C": {"number": 1.0, "median_distance_angstrom": 1.079}}}, "notes_on_the_results": {"remarks": ["1 of the 6 melts ended with crystallites or stacked layers, and is left out.", "Cell 1 gave no response to a field. Its gap in r²SCAN is under 0.25 eV, which is too narrow for a finite field.", "Cell 2 gave no response to a field. Its ε∞ was very uneven or far too large, as a level in the gap can make it, and is left out.", "Cell 3 gave no response to a field. Its gap in r²SCAN is under 0.25 eV, which is too narrow for a finite field.", "Cell 3 gave no elastic constants. The learned potential, which proposes the ions' moves, kept sliding into other minima.", "HSE06's highest filled and lowest empty levels at Γ, which may be a defect's, lie 0.48, 0.64, 0.42, 1.14 eV apart in the cells. It puts the six levels on each side of the gap 0.80 eV further apart, on average, than r²SCAN does."]}, "run_times": ["melt and quenches on learned NEPs in LAMMPS, and an anneal on PET-MAD-S 1.6, 6 runs (131 to 132 atoms): 5,008 to 8,977 s each on 4 vCPUs (AMD EPYC, Intel Xeon).", "r²SCAN+rVV10 relaxation in VASP, 5 runs (131 atoms): 333 to 1,880 s each on 16 vCPUs (AMD EPYC, Intel Xeon).", "r²SCAN response to a field in VASP, with no result, 2 runs: 179 to 493 s each on 16 vCPUs (AMD EPYC, Intel Xeon).", "r²SCAN+rVV10 elastic constants in VASP, 4 runs (131 atoms): 467 to 3,238 s each on 16 vCPUs (AMD EPYC, Intel Xeon).", "HSE06 levels in VASP, 4 runs (131 atoms): 51 to 406 s each on 16 vCPUs (AMD EPYC, Intel Xeon).", "r²SCAN optical spectrum in VASP, 4 runs (131 atoms): 209 to 1,158 s each on 16 vCPUs (AMD EPYC, Intel Xeon).", "r²SCAN response to a field in VASP, 2 runs (131 atoms): 570 to 718 s each on 16 vCPUs (AMD EPYC, Intel Xeon).", "r²SCAN+rVV10 force constants in VASP, with no result: 475 s on 16 vCPUs (AMD EPYC).", "r²SCAN+rVV10 elastic constants in VASP, with no result: 728 s on 16 vCPUs (AMD EPYC).", "r²SCAN+rVV10 force constants in VASP (131 atoms): 449 s on 16 vCPUs (Intel Xeon)."]}